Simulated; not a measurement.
{"formula": "Ca2ScMoO6", "space_group": "P2_1/c", "property": "lattice thermal conductivity", "of": {"temperature_K": 300}, "method": {"name": "the phonons' Boltzmann equation with three-phonon, four-phonon and isotope scattering but none by spins, and wave-like tunnelling between branches, on forces from r²SCAN+U", "program": "The DFT code, phono3py 4.13 and FourPhonon 1.3, with our own scripts for the force constants", "known_error": "Our test against measurement left out runs that failed such a check."}, "notes": ["The crystal is taken as perfectly ordered, and any mixing of its elements on one kind of site, as in a solid solution, would usually lower the conductivity, and greatly if their masses differ widely.", "The forces are those of the ferromagnetic state that was calculated, at 0 K. Heat that the spins carry is left out, and so is their scattering of phonons. That scattering would lower the lattice's part, above all where the spins are disordered. In our test at 300 K, MnF₂, MnO and MnTe, and NiO and Fe₂O₃ with a U, came out at 0.7 to 1.4 times their measured conductivities, but Cr₂O₃ at 3.4 times.", "An element's sites are numbered in the order in which the structure lists them.", "Wavevectors q are in the reciprocal axes of the conventional cell.", "The remaining notes are on the crystal's structure and ground state.", "The gap in r²SCAN+U may be too narrow, but a U on Mo or W can also open a gap in a crystal that is really a metal.", "r²SCAN+U can choose the wrong magnetic order, or give one to a crystal that really has none.", "A U can give moments to a compound with one d electron that really has none, as it does the metal SrVO₃, and VO₂, whose ions really pair."], "caution": "Some of these results are doubtful; see the notes after them.", "values": {"conductivity_W_per_m_K": null}, "structure": {"cell": {"a": 5.444, "b": 5.632, "c": 9.607, "beta": 125.09}, "sites": [["Ca", "4e", 0.2431, 0.0535, 0.7518], ["Sc", "2a", 0, 0, 0], ["Mo", "2d", 0.5, 0, 0.5], ["O", "4e", 0.1685, 0.1877, 0.455], ["O", "4e", 0.2554, 0.7047, 0.4485], ["O", "4e", 0.3497, 0.0333, 0.2554]], "relaxed_in": "r²SCAN+U (U = 2.7 eV on Mo)", "starting_structure": "a calculated one from the Alexandria database"}, "ground_state": {"method": "r²SCAN+U", "program": "dft", "energy_above_hull_meV_per_atom": 0, "magnetic_order": "ferromagnetic", "kind_of_order_is_decided_in_this_method": false}, "notes_on_the_results": {"notes": ["Those differ slightly, which adds to the error of any difference between the runs, and can by itself fail a check.", "The conductivity isn't settled, since the fitted force constants miss the cubic forces by 34.8%, where the limit is 25%. That is a failure of the fit, which in a magnet or a metal can come of the electrons changing their state as the atoms move.", "The solution itself came to 4.72 W/(m K), as a mean over directions. That and the figures below may be far off, and count as no values. The force constants were fitted to the forces in 70 randomly displaced supercells, with Born charges found by perturbation theory with PBEsol+U, on the crystal as relaxed in that, with a U of 4.38 eV on Mo.", "By direction, the solution came to 4.31 W/(m K) along a, 4.13 along b and 5.43 along c, and its principal values are 4.13, 4.28 and 5.75. The lowest lies along b.", "The heat capacity is 2.73 MJ/(m³ K). In displacements as large as classical thermal motion's, the cubic forces are 16% of the harmonic ones. The strongest bonds set that figure, which says little of a loosely held atom. Over all the modes, most of which carry little heat, the phonons' widths are on average 2.5% of their frequencies. Four-phonon collisions make 11% of the scattering of those that carry the heat.", "Half of the heat is carried by phonons below 79 cm⁻¹, and nine tenths below 242, in a spectrum that reaches 788. Half is carried by free paths of over 30 nm, in modes that hold 0.54% of the heat capacity. Half is carried by phonons that are faster than 3.8 km/s, and half by those that live longer than 5.6 ps. These medians follow whichever modes still carry the heat, so more scattering can raise them.", "By frequency, in steps of 50 cm⁻¹ from zero, the shares of the heat are 19, 49, 13, 6, 4, 3 and 2%, with 4% above 350. By branch, counted from the lowest at each wavevector, the first 6 carry 23, 23, 27, 3, 1 and 1%, and the other 54 together 22%.", "These are the 8 modes with the largest shares of the heat on this mesh of 315 wavevectors, each with its number of equivalent wavevectors, its frequency, speed and lifetime, and their joint share: branch 3 at q = (1/9, 0, −2/9), ×2, 61 cm⁻¹, 7.3 km/s, 18 ps, 4.4%; branch 3 at q = (1/9, 0, −1/45), ×2, 60 cm⁻¹, 7.6 km/s, 16 ps, 4.0%; branch 3 at q = (0, 0, 1/5), ×2, 68 cm⁻¹, 7.6 km/s, 12 ps, 3.4%; branch 3 at q = (0, 1/7, 1/5), ×4, 91 cm⁻¹, 7.3 km/s, 7.4 ps, 3.3%; branch 2 at q = (0, 0, 1/5), ×2, 42 cm⁻¹, 4.7 km/s, 29 ps, 3.0%; branch 3 at q = (0, 1/7, 0), ×2, 64 cm⁻¹, 7.1 km/s, 9.9 ps, 2.7%; branch 3 at q = (1/9, 1/7, −2/9), ×4, 89 cm⁻¹, 6.9 km/s, 5.6 ps, 2.2%; branch 1 at q = (0, 0, 1/5), ×2, 37 cm⁻¹, 4.3 km/s, 24 ps, 2.2%. The modes nearest Γ also stand for the longer waves that the mesh misses, so their shares, and those of the lowest frequencies, depend on the mesh.", "It would be 12% higher without four-phonon scattering, the same with one isotope of each element, and the same by relaxation times, which treat every collision as resisting the flow. Tunnelling between modes gives 14% of it, or 0.68 W/(m K), which is left out of the shares of the heat above. Our own correction for the longest sound waves, which phono3py's mesh samples poorly, gives 15% of the conductivity. In grains of 100 nm, whose walls scatter every phonon, it is 3.60 W/(m K), or 76% as much. That includes 0.68 W/(m K) of tunnelling, which was calculated again with the walls' scattering added to the modes' widths. Of the heat in those grains, tunnelling aside, half is carried below 91 cm⁻¹ and nine tenths below 278, and the lowest three branches carry 64%. With tunnelling, the conductivity within such a grain is 3.34 W/(m K) along a, 3.31 along b and 3.95 along c. Tunnelling isn't calculated again for the mean values without four-phonon scattering and with one isotope of each element, but is held at 0.68 W/(m K).", "By the fitted force constants, the lowest optical mode at Γ is 120 cm⁻¹, with 38% of its kinetic energy on Mo, 33% on O (18% on O1 and 13% on O2) and 20% on Ca; and the lowest mode of the waves that double the cell, at q = (0, 0, 1/2), is 89 cm⁻¹, moving the atoms mostly along b, with 32% of its kinetic energy on Mo, 30% on O (12% on O1 and 10% on O2), 25% on Ca and 13% on Sc. A mode can be low because its atoms are heavy, so these shares needn't show which atom is held most loosely.", "A separate calculation of its harmonic spectrum, by frozen waves, found no imaginary mode at its own wavevectors.", "The remaining notes are on the crystal's structure and ground state.", "The magnetic order is undecided, since the lowest states are too close to rank with confidence.", "The gap depends on the order: in r²SCAN+U and on the same k-points, another state, with opposed spins and no net moment, has a gap that is 0.37 eV wider."]}, "run_times": {"this_property": ["Drawing of randomly displaced supercells: 2 s on 4 vCPUs (AMD EPYC).", "r²SCAN+U single point, 72 runs (spin-polarised): from 40 s (60 atoms, 12 k-points) to 7.2 min (100 atoms, 12 k-points) on 16 vCPUs (AMD EPYC), summing to 2.1 h.", "r²SCAN+U single point, 2 runs (100 atoms, 6 k-points, spin-polarised): 6.5 to 7.2 min each on 16 vCPUs (AMD EPYC).", "PBEsol+U single point, 4 runs (20 atoms, spin-polarised): from 11 s (24 k-points, light settings) to 22 s (36 k-points) on 4 vCPUs (AMD EPYC), summing to 62 s.", "PBEsol+U single point, 2 runs (20 atoms, spin-polarised): 17 s (192 k-points) and 17 s (168 k-points) on 16 vCPUs (AMD EPYC).", "PBEsol+U search for the lowest filling of the orbitals, 2 runs (20 atoms, 12 k-points, spin-polarised, light settings): 10 s to 2.7 min each on 4 vCPUs (AMD EPYC).", "PBEsol+U relaxation (20 atoms, 72 k-points, spin-polarised, 7 steps): 20 s on 16 vCPUs (AMD EPYC).", "PBEsol+U single point with band energies, 3 runs (20 atoms, 168 k-points, spin-polarised): from 16 s (bands at 20 k-points) to 33 s (bands at 166 k-points) on 16 vCPUs (AMD EPYC), summing to 67 s.", "PBEsol+U DFPT permittivity and Born charges with their ground state (20 atoms, 96 k-points, further k-points of its own for the field's response, spin-polarised): 95 s on 16 vCPUs (AMD EPYC).", "phono3py and FourPhonon, phonon Boltzmann transport with three-phonon scattering and randomly sampled four-phonon processes, after a fit of force constants to given forces (20 atoms, 315 three-phonon q-points): 7.0 min on 16 vCPUs (AMD EPYC).", "Together these used 41 vCPU-hours."]}}